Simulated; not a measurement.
{"formula": "BaZn2Bi2", "space_group": "Pnma", "property": "relaxed structure and formation energy", "method": {"name": "r²SCAN+rVV10", "program": "our DFT code"}, "notes": ["A learned potential took the relaxation's first steps, and DFT finished it. No distortion of lower symmetry was looked for, except any that an order of spins or orbitals brings, so the crystal may be unstable against one.", "The values with spin–orbit coupling rest on a further run, with no atom moved. All the others leave it out. In our tests on six compounds, our DFT code and VASP differed by 0.01 eV per atom on average in the coupling's effect on the formation energy.", "The hull is built from a list of measured and predicted phases of these elements, in the same method. Most of those were relaxed by a learned potential and then loosely by DFT, which in a few left the potential's cell as it was.", "Without spin–orbit coupling, which lowers free atoms of Tl, Pb, Bi and Po, the cohesive energy is too high.", "A label such as Zn1 counts that element's sites, in the structure's order.", "The formation energy is relative to bcc Ba, hcp Zn and rhombohedral Bi."], "caution": "Some of these results are doubtful; see the notes after them.", "values": {"formation_energy_eV_per_atom": -0.492, "energy_above_hull_meV_per_atom": 17, "cohesive_energy_eV_per_atom": 2.63, "band_gap_eV": 0.0, "states_at_fermi_level_per_eV_per_atom": 0.02, "unenhanced_sommerfeld_coefficient_mJ_per_K2_per_mol_of_atoms": 0.05, "density_g_per_cm3": 7.83, "volume_Å3_per_atom": 29.1, "magnetic_order": "none", "formation_energy_with_spin_orbit_eV_per_atom": -0.472, "band_gap_with_spin_orbit_eV": 0.0, "states_at_fermi_level_with_spin_orbit_per_eV_per_atom": 0.05, "dimensions_of_bonding": 3, "is_polar": false, "nearest_neighbours_Å": {"Zn–Bi": 2.73, "Ba–Bi": 3.56}, "neighbours": {"Ba": "7 Bi at 3.56 to 3.80 Å and 9 Zn at 3.77 to 4.19 Å", "Zn1": "4 Bi (2 at 2.73, 1 at 2.74 and 1 at 2.90 Å), 5 Ba (2 at 3.80, 1 at 4.14 and 2 at 4.19 Å) and 2 Zn at 3.90 Å", "Zn2": "4 Bi (1 at 2.76 and 3 at 2.82 Å), 2 Zn at 3.09 Å and 4 Ba (1 at 3.77, 2 at 3.87 and 1 at 3.89 Å)", "Bi1": "4 Zn (2 at 2.73, 1 at 2.76 and 1 at 2.90 Å) and 3 Ba (1 at 3.56 and 2 at 3.57 Å)", "Bi2": "4 Zn (1 at 2.74 and 3 at 2.82 Å) and 4 Ba (2 at 3.70 and 2 at 3.80 Å)"}, "lowest_mixture_of_other_formulas": [{"formula": "BaBi2", "space_group": "P2_1/m", "share_of_atoms": 0.508, "formation_energy_eV_per_atom": -0.817, "structure_is_by_analogy": true}, {"formula": "BaZn13", "space_group": "Fm-3c", "share_of_atoms": 0.431, "formation_energy_eV_per_atom": -0.219, "structure_is_from": "the Materials Project"}, {"formula": "Bi", "share_of_atoms": 0.061}], "energy_above_that_mixture_meV_per_atom": 17}, "structure": {"cell": {"a": 10.625, "b": 4.617, "c": 11.865}, "sites": [["Ba", "4c", 0.258, 0.25, 0.183], ["Zn", "4c", 0.0638, 0.25, 0.8806], ["Zn", "4c", 0.0869, 0.25, 0.4615], ["Bi", "4c", 0.3459, 0.25, 0.4728], ["Bi", "4c", 0.4588, 0.25, 0.8308]], "relaxed_in": "r²SCAN+rVV10", "before_relaxation": {"source": "a guess, made by putting other elements into another crystal's structure, and relaxing or resizing it with learned potentials", "space_group": "Pnma", "cell": {"a": 10.758, "b": 4.664, "c": 11.905}, "sites": [["Ba", "4c", 0.2467, 0.25, 0.1817], ["Zn", "4c", 0.0599, 0.25, 0.8777], ["Zn", "4c", 0.0952, 0.25, 0.4543], ["Bi", "4c", 0.3506, 0.25, 0.4673], ["Bi", "4c", 0.4726, 0.25, 0.837]]}}, "notes_on_the_results": {"notes": ["The states at the Fermi level are averaged over about 0.1 eV. Its bands overlap so little that this average may be what gives it most of them, so they and the Sommerfeld coefficient are only rough.", "Learned potentials relaxed some other structures of this formula and put them higher, and DFT didn't calculate them, so one may still be lower.", "No lower state came from starting with parallel spins.", "It has no gap, as the valence and conduction bands overlap, by at least 0.18 eV.", "With spin–orbit coupling it has no gap, as the valence and conduction bands overlap by at least 0.17 eV. Without it there is none, as they overlap by at least 0.18 eV. The two overlaps come from different k-points, so a change in them needn't all be the coupling's.", "Its bands, in r²SCAN+rVV10, touch or overlap only slightly, and that functional can close a real gap."], "on_the_method": {"known_error": "On compounds with a large volume per atom in our tests, it missed measured formation enthalpies by 0.06 eV per atom and volumes by 1.7% on average. Its competing phases and elements may have used any of our builds. Put on one zero, their energies agreed within 0.13 meV per atom in nine of ten, but about one magnetic run in fifty ended in another state."}}, "run_times": {"relaxation_and_ground_state": ["The learned potential PET-MAD, first guess at the structure, which DFT may not use (20 atoms): 16 s on 4 vCPUs (AMD EPYC).", "Our DFT code, r²SCAN+rVV10 single point (20 atoms, 16 k-points, spin-polarised): 24 s on 4 vCPUs (AMD EPYC).", "Our DFT code, r²SCAN+rVV10 single point, 4 runs (20 atoms): from 8 s (72 k-points, light settings) to 19 s (168 k-points) on 16 vCPUs, summing to 53 s.", "Our DFT code, r²SCAN+rVV10 relaxation (20 atoms, 72 k-points, 6 steps): 24 s on 16 vCPUs (AMD EPYC).", "Our DFT code, r²SCAN+rVV10 single point with band energies, 3 runs (20 atoms, 84 k-points): from 10 s (bands at 8 k-points) to 30 s (bands at 98 k-points) on 16 vCPUs (AMD EPYC), summing to 51 s.", "Our DFT code, r²SCAN+rVV10 single point with density of states (20 atoms, 32 k-points, 256-point k-mesh for the density of states): 20 s on 16 vCPUs (AMD EPYC).", "Our DFT code, r²SCAN+rVV10+SOC single point with density of states (20 atoms, 32 k-points, 256-point k-mesh for the density of states): 71 s on 16 vCPUs (AMD EPYC).", "Our DFT code, r²SCAN+rVV10+SOC single point with band energies (20 atoms, 32 k-points, bands at 12 k-points): 27 s on 16 vCPUs (AMD EPYC).", "Together these used 68 vCPU-minutes."]}}